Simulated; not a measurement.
{"formula": "Ca2Rh2Sn3", "space_group": "C2/m", "property": "Bader charges", "method": {"name": "r²SCAN, with Bader's analysis of the density", "program": "our DFT code", "known_error": "In our tests on over 100 crystals, our DFT code's and VASP's mean charges of an element differed by 0.01 e in the median, and by about 0.3 e at most, in perchlorates, where our DFT code's match a calculation with all the electrons."}, "notes": ["A Bader charge is not an oxidation state: in a salt it's usually smaller, and in an alloy it also counts how the atoms share the space.", "Our own script averages the atoms' charges, and gives any maximum of the density on a bond between two like atoms of a non-metal or metalloid to those atoms.", "Electrons between the atoms, as in an electride, count as an atom's unless the density has a maximum there.", "The values leave out spin–orbit coupling."], "structure": {"cell": {"a": 10.709, "b": 4.316, "c": 7.527, "beta": 115.56}, "sites": [["Ca", "4i", 0.3516, 0, 0.2146], ["Rh", "4i", 0.3745, 0, 0.7874], ["Sn", "2a", 0, 0, 0], ["Sn", "4i", 0.134, 0, 0.4533]], "relaxed_in": "r²SCAN", "starting_structure": "a calculated one from the Alexandria database"}, "values": {"mean_charges_e": {"Ca": 1.37, "Rh": -1.17, "Sn": -0.14}, "mean_basin_volumes_Å3": {"Ca": 14.5, "Rh": 24.9, "Sn": 26.1}}, "ground_state": {"method": "r²SCAN", "program": "our DFT code", "energy_above_hull_meV_per_atom": 44, "magnetic_order": "none"}, "run_times": {"this_property": ["Our DFT code, r²SCAN single point with Bader charges (7 atoms, 525 k-points): 22 s on 4 vCPUs (AMD EPYC)."]}}